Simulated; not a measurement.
{"formula": "Sr2Hf3S8", "space_group": "C2/m", "property": "lattice thermal conductivity", "of": {"temperature_K": 600}, "method": {"name": "the phonons' Boltzmann equation with three-phonon, four-phonon and isotope scattering, and wave-like tunnelling between branches, on forces from r²SCAN+rVV10", "program": "The DFT code, phono3py 4.13 and FourPhonon 1.3, with our own scripts for the force constants", "known_error": "In our test of r²SCAN near 300 K on 7 crystals with such strongly damped phonons, it was typically a factor of 1.4 from the measured value, and mostly too low."}, "notes": ["The crystal is taken as perfectly ordered, and any mixing of its elements on one kind of site, as in a solid solution, would usually lower the conductivity, and greatly if their masses differ widely.", "The conductivity is a mean over directions, for the perfect lattice as it is at 0 K, whether or not that survives to this temperature.", "The force constants were fitted to the forces in 108 randomly displaced supercells, with Born charges found by perturbation theory with r²SCAN.", "The strongest bonds set the cubic forces' share, which says little of a loosely held atom.", "The carriers' medians are weighted by the heat that each mode carries, and that of the free path needn't be the product of the other two. These medians follow whichever modes still carry the heat, so more scattering can raise them.", "Branches are counted from the lowest at each wavevector.", "The phonons' mesh has 630 wavevectors, and a listed mode's share of the heat is that of all its equivalent wavevectors together. The modes nearest Γ also stand for the longer waves that the mesh misses, so their shares, and those of the lowest frequencies, depend on the mesh.", "Tunnelling between branches is in the conductivity, and is left out of the shares of the heat and of the medians.", "An element's sites are numbered in the order in which the structure lists them.", "Wavevectors q are in the reciprocal axes of the conventional cell.", "The values leave out spin–orbit coupling.", "The remaining notes are on the crystal's structure and ground state.", "The gap in r²SCAN+rVV10 is typically 20 to 30% too narrow, by our tests."], "caution": "Some of these results are doubtful; see the notes after them.", "structure": {"cell": {"a": 14.247, "b": 7.526, "c": 6.453, "beta": 108.59}, "sites": [["Sr", "4i", 0.2624, 0, 0.8335], ["Hf", "2a", 0, 0, 0], ["Hf", "4h", 0, 0.2627, 0.5], ["S", "4i", 0.1033, 0, 0.402], ["S", "4i", 0.3878, 0, 0.5468], ["S", "8j", 0.1049, 0.2332, 0.8981]], "relaxed_in": "r²SCAN+rVV10", "starting_structure": "a calculated one from the Alexandria database"}, "values": {"conductivity_W_per_m_K": 1.8, "conductivity_by_axis_W_per_m_K": {"a": 1.5, "b": 1.7, "c": 2.1}, "isotopically_pure_conductivity_W_per_m_K": 1.8, "conductivity_in_100_nm_grains_W_per_m_K": 1.3, "conductivity_by_axis_within_one_100_nm_grain_W_per_m_K": {"a": 1.1, "b": 1.3, "c": 1.5}, "frequency_below_which_heat_is_carried_in_100_nm_grains_cm-1": {"50%": 41, "90%": 126}, "percent_of_heat_by_the_lowest_three_branches_in_100_nm_grains": 70, "lattice_thermal_diffusivity_mm2_per_s": 1.1, "isochoric_heat_capacity_MJ_per_m3_K": 1.61, "heat_carriers": {"median_free_path_nm": 28, "median_speed_km_per_s": 2.2, "median_lifetime_ps": 12, "percent_of_heat_capacity_that_carries_half_the_heat": 0.59}, "frequency_below_which_heat_is_carried_cm-1": {"50%": 34, "90%": 104}, "percent_of_heat_by_frequency_cm-1": {"0 to 20": 19, "20 to 40": 43, "40 to 60": 18, "60 to 80": 5, "80 to 100": 5, "100 to 120": 3, "120 to 140": 2, "140 to 160": 1, "over 160": 4}, "percent_of_heat_by_branch": {"1": 25, "2": 27, "3": 26, "4": 2, "5": 1, "6": 1, "7 to 39": 17}, "modes_that_carry_the_most_heat": [{"branch": 3, "at": "q = (1/5, 0, 0)", "equivalent_wavevectors": 2, "frequency_cm-1": 21, "speed_km_per_s": 4.2, "lifetime_ps": 48, "percent_of_heat": 3.2}, {"branch": 3, "at": "q = (0, 1/7, 0)", "equivalent_wavevectors": 2, "frequency_cm-1": 28, "speed_km_per_s": 4.2, "lifetime_ps": 28, "percent_of_heat": 2.7}, {"branch": 3, "at": "q = (1/5, 0, −1/9)", "equivalent_wavevectors": 2, "frequency_cm-1": 29, "speed_km_per_s": 4.4, "lifetime_ps": 30, "percent_of_heat": 2.6}, {"branch": 3, "at": "q = (1/5, 1/7, −1/9)", "equivalent_wavevectors": 4, "frequency_cm-1": 36, "speed_km_per_s": 3.9, "lifetime_ps": 19, "percent_of_heat": 2.5}, {"branch": 3, "at": "q = (0, 0, 1/9)", "equivalent_wavevectors": 2, "frequency_cm-1": 27, "speed_km_per_s": 4.3, "lifetime_ps": 26, "percent_of_heat": 2.3}, {"branch": 3, "at": "q = (1/5, 1/7, 0)", "equivalent_wavevectors": 4, "frequency_cm-1": 32, "speed_km_per_s": 4.2, "lifetime_ps": 16, "percent_of_heat": 2.2}, {"branch": 1, "at": "q = (0, 0, 1/9)", "equivalent_wavevectors": 2, "frequency_cm-1": 15, "speed_km_per_s": 2.4, "lifetime_ps": 78, "percent_of_heat": 2.1}, {"branch": 3, "at": "q = (0, 1/7, 1/9)", "equivalent_wavevectors": 4, "frequency_cm-1": 39, "speed_km_per_s": 4.3, "lifetime_ps": 13, "percent_of_heat": 2.0}], "heat_capacity_weighted_anharmonic_linewidth_percent_of_frequency": 4.4, "cubic_forces_at_classical_thermal_displacements_percent_of_harmonic": 26, "four_phonon_percent_of_heat_carrying_phonons_scattering": 11, "tunnelling_percent_of_conductivity": 13}, "ground_state": {"method": "r²SCAN+rVV10", "program": "dft", "energy_above_hull_meV_per_atom": 33, "magnetic_order": "none"}, "notes_on_the_results": {"notes": ["The conductivity would be 11% higher without four-phonon scattering, and unchanged in the relaxation-time approximation.", "Our own correction for the longest sound waves, which phono3py's mesh samples poorly, gives 13% of the conductivity.", "The grains' walls are taken to scatter every phonon. The conductivity in grains includes 0.23 W/(m K) of tunnelling, which was calculated again with the walls' scattering added to the modes' widths. The values by axis within one grain include tunnelling.", "Tunnelling isn't calculated again for the mean values without four-phonon scattering and with one isotope of each element, but is held at 0.22 W/(m K).", "By the fitted force constants, the lowest optical mode at Γ is 62 cm⁻¹, moving the atoms mostly along a, with 85% of its kinetic energy on Hf (85% on Hf2); and the lowest mode of the waves that double the cell, at q = (1/2, 1/2, 1/2), is 31 cm⁻¹, with 58% of its kinetic energy on Hf (31% on Hf1 and 27% on Hf2), 29% on S (15% on S3 and 12% on S2) and 13% on Sr. Under 40 cm⁻¹ the fit can be off by tens of cm⁻¹, and can hide a weak instability. A mode can be low because its atoms are heavy, so these shares needn't show which atom is held most loosely.", "At 600 K its phonons are strongly damped. Heat then also shifts their frequencies, which is left out, and can change the value by a third or more.", "A separate calculation of its harmonic spectrum, by frozen waves, found no imaginary mode at its own wavevectors."]}, "run_times": {"this_property": ["Drawing of randomly displaced supercells: 2 s on 4 vCPUs (AMD EPYC).", "r²SCAN+rVV10 single point, 112 runs: from 7 s (39 atoms, 6 k-points) to 36 s (65 atoms, 12 k-points) on 16 vCPUs, summing to 30 min.", "r²SCAN DFPT permittivity and Born charges with their ground state (13 atoms, 48 k-points, further k-points of its own for the field's response): 29 s on 16 vCPUs (AMD EPYC).", "phono3py and FourPhonon, phonon Boltzmann transport with three-phonon scattering and randomly sampled four-phonon processes, after a fit of force constants to given forces (13 atoms, 630 three-phonon q-points): 7.0 min on 16 vCPUs (Intel Xeon).", "Together these used 10 vCPU-hours."]}}